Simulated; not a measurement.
{"step": "CH2CHCH(CH2)O* + O* → CH2CH(O)CHCH* + OH*", "face": "Ir(111)", "about": "Part of a network of reactions for the thermal atomic layer deposition of Ir on itself. The slab was cut from the crystal at rev-vdW-DF2's lattice (a = 3.859 Å), and is 11.1 Å thick, with its lowest 67% of atoms held. In rev-vdW-DF2's tests of this slab with Cl, CO and an adatom, a finer k-mesh than the energies' moved an energy of adsorption by up to 0.02 eV (1.0%), a wider cell (where the site was the same) by 0.05 eV (2.3%), and more held layers by 0.06 eV (2.9%), where the percentages are of those energies' mean size.", "method": "Plane-wave PAW DFT in our DFT code. rev-vdW-DF2 made the structures and vibrations, from starts that learned potentials proposed, and r²SCAN+rVV10, optB88-vdW and RPBE are single points on those structures. optB88-vdW is close kin to rev-vdW-DF2, so their agreement shows little, and RPBE has no dispersion, so it binds large fragments too weakly. A star marks what is adsorbed. Each fragment is alone in its cell on a clean face, where a film that grows is crowded and rough. Energies are electronic, with no zero-point energy unless they say so. The slab is Ir96, with its lowest 64 atoms held, in a cell of 1.03 nm² by 27.5 Å, with a dipole correction. Its k-mesh is 2×2 shifted for structures and 3×3 shifted for energies, which are extrapolated from a Gaussian smearing of 0.2 eV. Each energy had a search for lower electronic states. rev-vdW-DF2's also tested for a magnet, and the other methods have spin only where it found one. Wavenumbers are with the slab held still, so by the reduced mass the stretch of a bond to one of its atoms is too low, by up to about half where that atom is much the lighter. Reactants and products are each at their lowest found, and apart, from runs that aren't among those timed here. Atoms count as bonded within 1.22 times the sum of their covalent radii plus 0.1 Å, and hollows of different stacking aren't told apart.", "search": "The learned potential PET-MAD began 18 scans and 40 guesses with the bonds half made, and refined the lowest, which it also tried at 24 other places. Another learned potential climbed from 32 copies of the lowest tops. DFT tried 2 of the lowest paths, and a lower one may exist. Moves between sites and conformers are taken to be faster than the step. One calculator jumped between all these structures, which is the likely cause of any warning on its trajectory's energy.", "known_errors": ["Against 15 barriers of small molecules on Ru, Rh, Ir and NiAl, derived from measurements (three are those of functionals that match molecular beams, one of them RPBE), the mean absolute error was 0.41 eV (46% of the mean size) in rev-vdW-DF2, 0.50 (55%) in r²SCAN+rVV10, 0.35 (39%) in optB88-vdW and 0.16 (18%) in RPBE. On average rev-vdW-DF2 put the 7 from the gas 0.56 eV (77%) too low, the 5 splittings on the surface 0.29 eV (31%) too low and the 3 recombinations 0.28 eV (22%) too high. In rev-vdW-DF2, 29 differences between them of over 0.2 eV (0.87 on average) were 58% off, and 86% had the right sign. So rev-vdW-DF2 missed our pass mark (0.2 eV and 25%, with differences under 50% off and 85% right in sign). RPBE met it. Trends between faces are barely tested. No measured case had a halogen, a precursor or a large ligand, or was on Mo or a silicide.", "A random 162 steps were searched again on PET-MAD alone, about three times as hard and from another seed. In rev-vdW-DF2 its top was over 0.1 eV lower (about 14% of a typical barrier) in 24, and that much higher in 11. Only 10 of the lower ones were converged saddles that lead to the products, and those were at most 0.5 eV lower.", "As a test of the program alone, VASP made r²SCAN+rVV10 single points on the same structures for 1099 steps of smaller fragments without spin. Its barriers differed from our DFT code's by a mean 0.004 eV (0.6% of their mean size), and by at most 0.03."], "outcome": "The top is a saddle that was converged on DFT's forces, with a negative curvature along its mode. DFT relaxations from its two sides gave the structures before and after it. Those could stop at 0.05 eV/Å, so either may be a shelf and no true minimum.", "top_above_the_reactants_eV": {"rev-vdW-DF2": 1.39, "r²SCAN+rVV10": 1.48, "optB88-vdW": 1.45, "RPBE": 1.44, "range": "0.09 eV, 6% of their mean size (0.09 eV without RPBE)"}, "reaction_energy_eV": {"rev-vdW-DF2": 0.34, "r²SCAN+rVV10": 0.23, "optB88-vdW": 0.43, "RPBE": 0.33, "range": "0.20 eV, 60% of their mean size (0.20 eV without RPBE)", "signs": "agree"}, "rates": {"about": "By transition-state theory, at kT/h over the highest in free energy of the top and the two sides, with no tunnelling, diffusion or count of equivalent paths. Where two fragments meet, a constant is per site, and is to be multiplied by both coverages. The adsorbate's atoms vibrate harmonically on a rigid slab, with imaginary modes and those under 50 cm⁻¹ raised to that, which understates the entropy of what is loosely bound.", "°C": [200, 300, 400], "forward": {"rev-vdW-DF2_zero_point_change_to_the_top_eV": -0.18, "rev-vdW-DF2_prefactor_over_the_top_at_300_°C_per_s": "7.4e+12", "log10_rate_constant_per_s": {"rev-vdW-DF2": [-0.1, 2.2, 3.8], "r²SCAN+rVV10": [-1.1, 1.4, 3.2], "optB88-vdW": [-0.7, 1.7, 3.4], "RPBE": [-0.6, 1.8, 3.5], "range": [1.0, 0.8, 0.6], "range_without_RPBE": [1.0, 0.8, 0.6]}}, "backward": {"rev-vdW-DF2_zero_point_change_to_the_top_eV": -0.14, "rev-vdW-DF2_prefactor_over_the_top_at_300_°C_per_s": "3.4e+12", "log10_rate_constant_per_s": {"rev-vdW-DF2": [2.7, 4.4, 5.7], "r²SCAN+rVV10": [0.7, 2.8, 4.2], "optB88-vdW": [3.1, 4.8, 6.0], "RPBE": [2.2, 4.0, 5.3], "range": [2.4, 2.0, 1.8], "range_without_RPBE": [2.4, 2.0, 1.8]}}}, "in_rev-vdW-DF2": {"apart": {"CH2CHCH(CH2)O*": "C to 1 Ir (×3); O to 1 Ir", "O*": "O to 3 Ir", "CH2CH(O)CHCH*": "C to 2 Ir; C to 1 Ir (×2); O to 1 Ir", "OH*": "O to 2 Ir"}, "along_the_path": {"before": {"eV_against_the_top_on_the_structures_mesh": -1.25, "parting_C1–H3_Å": 1.1, "forming_H3–O12_Å": 2.45, "bonded": "C to 1 Ir (×3); O to 1 Ir; O to 3 Ir"}, "top": {"eV_against_the_top_on_the_structures_mesh": 0.0, "parting_C1–H3_Å": 1.4, "forming_H3–O12_Å": 1.22, "bonded": "C to 1 Ir (×3); O to 1 Ir; O to 2 Ir"}, "after": {"eV_against_the_top_on_the_structures_mesh": -0.36, "parting_C1–H3_Å": 2.09, "forming_H3–O12_Å": 0.98, "bonded": "C to 1 Ir (×3); O to 1 Ir; O to 2 Ir"}}, "at_the_top": {"bonds_to_the_slab_Å": {"C1–Ir(s)": [2.0], "C4–Ir(s)": [2.14], "C8–Ir(s)": [2.13], "O11–Ir(s)": [1.98], "O12–Ir(s)": [2.08, 2.08]}, "own_bonds_Å": {"C1–H3": 1.4, "C1–C4": 1.49, "C4–C6": 1.55, "C6–C8": 1.53, "C6–O11": 1.42, "H3–O12": 1.22}, "bader_charge_e": -1.16, "bader_charges_e": {"C1": -0.27, "C4": -0.11, "C6": 0.52, "C8": -0.12, "O11": -0.91, "O12": -0.82}, "work_function_eV": {"clean": 5.75, "with_it": 5.22}, "d_band_centre_of_the_bonded_atoms_when_clean_eV": -2.13, "largest_move_of_a_slab_atom_Å": 0.13, "wavenumbers_cm-1": "1449i 155 160 219 265 287 370 428 451 480 491 508 558 628 681 715 734 820 876 928 975 990 1058 1082 1090 1127 1163 1211 1248 1267 1373 2823 2931 2937 2954 2988", "structure_Å": "C1 0.00 0.00 2.00; H2 -0.15 0.81 2.74; H3 1.35 -0.37 2.01; C4 -0.90 -1.19 2.09; H5 -0.51 -2.04 2.67; C6 -2.32 -0.78 2.56; H7 -2.29 -0.63 3.66; C8 -3.41 -1.79 2.21; H9 -3.15 -2.79 2.59; H10 -4.36 -1.48 2.68; O11 -2.64 0.49 2.01; O12 2.43 -0.78 1.64; Ir(s) 0.21 0.54 0.08; Ir(s) -1.05 -1.88 0.07; Ir(s) -3.78 -1.89 0.12; Ir(s) -2.49 0.55 0.04; Ir(s) 3.01 0.47 0.09; Ir(s) 1.73 -1.91 0.03"}}, "run_times": ["a search for a fragment's poses with the learned potential PET-MAD (107 atoms): 729 s on 16 vCPUs (Intel Xeon).", "a search for a step's saddles with the learned potential PET-MAD (108 atoms): 2,023 s on 16 vCPUs (Intel Xeon).", "rev-vdW-DF2 search for a saddle and its ends in our DFT code, with the learned potential PET-MAD choosing the steps (108 atoms): 981 s on 16 vCPUs (AMD EPYC).", "rev-vdW-DF2 relaxation of a slab in our DFT code (96 atoms): 58 s on 16 vCPUs (AMD EPYC).", "rev-vdW-DF2 single point on a slab in our DFT code, with a search for lower electronic states, 3 runs (96 to 108 atoms): 30 to 1,204 s each on 16 vCPUs (AMD EPYC, Intel Xeon).", "r²SCAN+rVV10 single point on a slab in our DFT code, with a search for lower electronic states, 2 runs (96 to 108 atoms): 206 to 403 s each on 16 vCPUs (AMD EPYC, Intel Xeon).", "optB88-vdW single point on a slab in our DFT code, with a search for lower electronic states, 2 runs (96 to 108 atoms): 52 to 288 s each on 16 vCPUs (AMD EPYC, Intel Xeon).", "RPBE single point on a slab in our DFT code, with a search for lower electronic states, 2 runs (96 to 108 atoms): 39 to 174 s each on 16 vCPUs (AMD EPYC, Intel Xeon).", "searches for saddles and their ends with a learned potential, and not DFT (108 atoms): 15 s on one shared H100.", "rev-vdW-DF2 force constants of an adsorbate by finite differences in our DFT code, 2 runs (108 atoms): 869 to 1,070 s each on 16 vCPUs (AMD EPYC, Intel Xeon)."]}